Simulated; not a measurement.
{"formula": "La3Au4Si4", "space_group": "Immm", "property": "electric field gradients and quadrupole couplings", "method": {"name": "r²SCAN", "program": "dft", "known_error": "These runs use's own PAW data, which differ from the ground state's."}, "notes": ["The gradients are for atoms at rest. Vzz is the tensor's principal value of largest size. A coupling is the size of eQVzz/h, for the isotope's tabulated quadrupole moment Q (Stone, IAEA, INDC(NDS)-0833, 2021). A site's number counts its element's sites in the structure's order.", "Spin–orbit coupling is left out, which can move the gradients at and beside Au. In our tests it moved some heavy elements' by next to nothing, and Bi's in Bi₂Se₃ by over half."], "caution": "Some of these results are doubtful; see the notes after them.", "structure": {"cell": {"a": 4.497, "b": 7.07, "c": 14.667}, "sites": [["La", "2a", 0, 0, 0], ["La", "4j", 0.5, 0, 0.3688], ["Au", "8l", 0, 0.3044, 0.3387], ["Si", "4h", 0, 0.1716, 0.5], ["Si", "4i", 0, 0, 0.2163]], "relaxed_in": "r²SCAN", "starting_structure": "a guess, made by putting other elements into a structure that a learned potential had relaxed, and scaling its cell"}, "values": {"sites": {"La1": {"Vzz_1e21_V_per_m2": 5.15, "asymmetry": 0.47, "isotope": "139La", "quadrupole_coupling_size_MHz": 25.7, "highest_NQR_line_MHz": 5.37}, "La2": {"Vzz_1e21_V_per_m2": -5.06, "asymmetry": 0.39, "isotope": "139La", "quadrupole_coupling_size_MHz": 25.2, "highest_NQR_line_MHz": 5.32}, "Au": {"Vzz_1e21_V_per_m2": -12.6, "asymmetry": 0.71, "Vzz_axis": "at 30° to its shortest bond (to Si)", "isotope": "197Au", "quadrupole_coupling_size_MHz": 166, "highest_NQR_line_MHz": 90.0}, "Si1": {"Vzz_1e21_V_per_m2": -2.87, "asymmetry": 0.15}, "Si2": {"Vzz_1e21_V_per_m2": -3.43, "asymmetry": 0.63}}}, "ground_state": {"method": "r²SCAN", "program": "dft", "energy_above_hull_meV_per_atom": 106, "magnetic_order": "none"}, "notes_on_the_results": {"notes": ["By Löwdin's projections in the DFT code, Au's d orbitals hold 9.57 electrons, and dxy + dx²−y² − (dxz + dyz)/2 − dz² is +0.03, with z along the axis of Vzz. These counts move charge from anions to cations, so they compare only between sites with like neighbours, and to about 0.03 electron. A positive imbalance makes Vzz more positive, but uneven p orbitals, which aren't counted, often outweigh it.", "The gradient at Au is less sure than the known error says. Those of linear gold(I) were 11 to 38% too small, and those of square-planar gold(III) up to 1.9 mm/s off, most of all where the measured one is near zero.", "At La1, La2, Si1 and Si2, a coarser mesh of k-points may change the gradient by up to a quarter, or by 0.04 × 10²¹ V/m² where it is small.", "The remaining notes are on the crystal's structure and ground state.", "The crystal lies 106 meV per atom above another structure of this formula, one from OQMD in space group Immm too but with its atoms arranged differently."]}, "run_times": {"this_property": ["r²SCAN single point with electric field gradients (11 atoms, 960 k-points): 2.7 min on 4 vCPUs (Intel Xeon).", "r²SCAN single point with electric field gradients on a coarser k-mesh as a check (11 atoms, 432 k-points): 38 s on 4 vCPUs (Intel Xeon).", "r²SCAN single point (11 atoms, 432 k-points): 11 s on 16 vCPUs (AMD EPYC).", "Together these used 16 vCPU-minutes."]}}